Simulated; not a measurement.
{"formula": "Ti8Mo2Ir", "space_group": "C2/m", "property": "electric field gradients and quadrupole couplings", "method": {"name": "r²SCAN", "program": "dft", "known_error": "These runs use's own PAW data, which differ from the ground state's."}, "notes": ["The gradients are for atoms at rest. Vzz is the tensor's principal value of largest size. A coupling is the size of eQVzz/h, for the isotope's tabulated quadrupole moment Q (Stone, IAEA, INDC(NDS)-0833, 2021). A site's number counts its element's sites in the structure's order.", "Spin–orbit coupling is left out, which can move the gradients at and beside Ir. In our tests it moved some heavy elements' by next to nothing, and Bi's in Bi₂Se₃ by over half."], "caution": "Some of these results are doubtful; see the notes after them.", "values": {"sites": {"Ti1": {"Vzz_1e21_V_per_m2": -1.19, "asymmetry": 0.23, "isotope": "49Ti", "quadrupole_coupling_size_MHz": 7.09, "highest_NQR_line_MHz": 1.51}, "Ti2": {"Vzz_1e21_V_per_m2": -1.31, "asymmetry": 0.79, "isotope": "49Ti", "quadrupole_coupling_size_MHz": 7.85, "highest_NQR_line_MHz": 1.57}, "Ti3": {"Vzz_1e21_V_per_m2": -0.96, "asymmetry": 0.25, "isotope": "49Ti", "quadrupole_coupling_size_MHz": 5.7, "highest_NQR_line_MHz": 1.21}, "Ti4": {"Vzz_1e21_V_per_m2": -0.8, "asymmetry": 0.9, "isotope": "49Ti", "quadrupole_coupling_size_MHz": 4.77, "highest_NQR_line_MHz": 0.934}, "Mo": {"Vzz_1e21_V_per_m2": 10.0, "asymmetry": 0.26, "isotope": "95Mo", "quadrupole_coupling_size_MHz": 5.32, "highest_NQR_line_MHz": 1.57}, "Ir": {"Vzz_1e21_V_per_m2": 5.57, "asymmetry": 0.41, "Vzz_axis": "at 23° to its shortest bond (to Ti)", "isotope": "191Ir", "quadrupole_coupling_size_MHz": 110, "highest_NQR_line_MHz": 56.5}}}, "structure": {"cell": {"a": 14.918, "b": 4.562, "c": 5.221, "beta": 91.77}, "sites": [["Ti", "4i", 0.0863, 0, 0.4347], ["Ti", "4i", 0.1791, 0, 0.9307], ["Ti", "4i", 0.358, 0, 0.7681], ["Ti", "4i", 0.4537, 0, 0.2635], ["Mo", "4i", 0.2703, 0, 0.3519], ["Ir", "2a", 0, 0, 0]], "relaxed_in": "r²SCAN", "starting_structure": "a calculated one from the Alexandria database"}, "ground_state": {"method": "r²SCAN", "program": "dft", "energy_above_hull_meV_per_atom": 24, "magnetic_order": "none"}, "notes_on_the_results": {"notes": ["By Löwdin's projections in the DFT code, Ir's d orbitals hold 7.97 electrons, and dxy + dx²−y² − (dxz + dyz)/2 − dz² is +0.04, with z along the axis of Vzz. These counts move charge from anions to cations, so they compare only between sites with like neighbours, and to about 0.03 electron. A positive imbalance makes Vzz more positive, but uneven p orbitals, which aren't counted, often outweigh it.", "The gradient at Ir is less sure than the known error says.", "At Ti1, Ti2, Ti3, Ti4 and Mo, a coarser mesh of k-points may change the gradient by up to a quarter, or by 0.04 × 10²¹ V/m² where it is small.", "Where the asymmetry is near 1, Vzz's sign and axis say little."]}, "run_times": {"this_property": ["r²SCAN single point with electric field gradients (11 atoms, 1,152 k-points): 83 s on 4 vCPUs (Intel Xeon).", "r²SCAN single point with electric field gradients on a coarser k-mesh as a check (11 atoms, 540 k-points): 89 s on 4 vCPUs (Intel Xeon).", "r²SCAN single point (11 atoms, 540 k-points): 24 s on 16 vCPUs (AMD EPYC).", "Together these used 18 vCPU-minutes."]}}